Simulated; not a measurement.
{"defect": "interstitial O", "place": "0.4 Å into the amorphous SiO₂ from interface 2, the N face, (000-1), of Al₀.₂₅Ga₀.₇₅N under SiO₂", "stack": "SiO₂ on the polar faces of Al₀.₂₅Ga₀.₇₅N", "series": ["interstitial O in a stack of SiO₂ on the polar faces of Al₀.₂₅Ga₀.₇₅N, by its depth at interface 2, the N face, (000-1), of Al₀.₂₅Ga₀.₇₅N under SiO₂"], "model": "The clean cell has 266 atoms and is 11.5 × 11.5 Å in the plane. It repeats 12 Å of Al₀.₂₅Ga₀.₇₅N and 13 Å of amorphous SiO₂, with no vacuum. In the plane the Al₀.₂₅Ga₀.₇₅N has r²SCAN's lattice constant of GaN (a = 3.184 Å). About a quarter of each plane's cations are Al, at random, but its band edges are an ordered alloy's. The film is one small, fully bonded network of about 2.3 g/cm³, which stands in for the glass. Interface 1 has nine Ga–O and three Al–O bonds to the film. Interface 2 has seven N–Si and four N–Ga bonds to the film, with four Ga atoms in the film beside it. Both faces' bonding was chosen by counting electrons, to fill every bond and to offset the crystal's polarisation. The cell has one threefold Al atom and three threefold O atoms. The cell began with the bonds of a model of SiO₂ on the polar faces of GaN. That is one of 48 networks that were annealed by switching bonds under a model of springs, with six H atoms on chosen sorts of site. The learned potential PET-MAD relaxed the lowest, and r²SCAN chose among eight for a low energy, a clean gap, a small field in the channel and a usual density. The cell was aged until 47 anneals and pushes with PET-MAD proposed nothing that r²SCAN put 0.01 eV lower. r²SCAN then relaxed its atoms and its period. A real interface has many local structures, and this is only one.", "method": "Plane-wave PAW DFT in our DFT code, with waves that fade out about a cutoff of 510 eV and end at 561, the one k-point (¼, ¼, ¼) and 0.01 eV of Gaussian smearing. The meta-GGA r²SCAN and the screened hybrid HSE06 each relaxed all the atoms, at a fixed lattice. The learned potential PET-MAD, which knows no charge, relaxed 78 starts near this site and proposed 25 forms. Rough neutral single points, and then the relaxed states' orbitals, suggested which charges could be stable with the Fermi level between about -0.9 and 5.3 eV on HSE06's scale below. No charge past ±4 was tried, nor past ±2 in a cell that differs from the clean one only by an O atom or an added H. r²SCAN relaxed the likeliest forms, and some that were built by rule, with the charge +2, +1, 0, −1 or −2. In each charge that it held, it also relaxed any new form among the lowest two that another learned potential found from those forms and 32 or more distortions. That search had two rounds, whose starts and forms are counted together, repeats included. The second had more and other distortions, and handed up to twice as many forms to r²SCAN. HSE06 relaxed the lowest of them and further starts, with the charge +2, +1, 0, −1 or −2. Each charge's lowest state was then solved again, in every functional, with a free spin and a search for lower electronic states. A charge counts only if it stays at the defect. Its periodic images are removed by this study's own solution of Komsa and Pasquarello's model, with a Gaussian charge and a fitted dipole between layers of calculated permittivity, lined up at the far atoms. As a check, HSE06 relaxed each state again in a cell of twice the area, without that search. A layer's band edges are calculated apart, in the same functional on a k-mesh, and lined up by the potential at its inner atoms. They are the bulk material's, and lack a thin layer's confinement, though a monolayer's are those of the lone sheet. A crystal's have r²SCAN's shift from spin–orbit coupling, which nothing else has, and a glass's lie in the tails of its bands. No energy has vibrations or temperature.", "known_errors": "Against 10 measured levels of dangling bonds at Si and SiC under SiO₂, HSE06 was 0.58 eV off on average (28% of the gap). That failed our check, as it did no better between like cases than predicting no change. On Si its +1/0 levels were on average 0.31 eV too low (28%), and its 0/−1 levels 0.13 eV too high (12%). On SiC those of a C adatom over a second-layer C, which may not be the measured centre, were 2.01 eV too high (62%). On the hollow site, which was tried afterwards, its +1/0 level was 0.43 eV too low (13%), and its 0/−1 level 0.92 eV too high (28%). Against 46 measured levels of main-group defects in bulk crystals, placed in the middle of such stacks' channels, HSE06 gave a value for 43, and was 0.13 eV off on average (7% of the gap). That missed our marks, but beat predicting no change between like cases. Against 24 measured levels of transition metals placed likewise, HSE06 was 0.18 eV off on average (13% of the gap). That passed our check. Against 9 measured levels in insulators, which are less surely assigned, HSE06 gave a value for 7, and was 0.54 eV off on average (8% of the insulator's calculated gap), mostly too low. That missed our marks, but beat predicting no change between like cases. Against 36 measured valence offsets at insulators, HSE06 was 0.73 eV off on average (36% of their size), mostly too low. That missed our marks, but beat predicting no change between like cases. HSE06's isotropic hyperfine couplings were a median of 22% from 9 measured ones. That missed our marks, but beat predicting no change between like cases. This stack's HSE06 barrier for holes from Al₀.₂₅Ga₀.₇₅N into amorphous SiO₂, at its (0001) face, is 2.27 eV (70%) under one laboratory's measurement. A 4×4 k-mesh moved r²SCAN's formation energies of seven defects by up to 0.03 eV (about 1%) in a stack on Si that is 12 Å wide, and a Si vacancy's by 0.18 eV (about 5%) in one of 11 Å. The search for forms had one round unless the method says two, and it can miss a lower one, above all in a glass. After one round, a harder search put some charge over 0.1 eV lower in r²SCAN in 18 of 70 random defects, by 0.55 eV on average (19% of those formation energies) and up to 1.3. After two, a third round did so in 8 of 50 others, by 0.47 eV on average (23% of those formation energies) and up to 1.0. A state with fewer than two unpaired electrons had our DFT code's light search for lower electronic states, and its standard one lowered none of 180 such states. In 139 defects, VASP's r²SCAN levels on the same structures differed by 0.02 eV on average (0.8% of the first layer's HSE06 gap).", "notes": ["In HSE06 these atoms have left their sites in the clean stack, by up to 1.9 Å: in charge +1, Ga157. The energies and levels of such a charge include that rearrangement.", "A cell of twice the area moves HSE06's energy of charge −2 by +0.15 eV, so the values aren't converged to better than that.", "The defect may have further levels in its own layer's wider gap, since a charge whose orbital lies in the bands of Al₀.₂₅Ga₀.₇₅N can't be kept on it here."], "conventions": "Edges, levels and orbitals count from each functional's own valence edge of Al₀.₂₅Ga₀.₇₅N, where that layer comes nearest to the defect. A formation energy has the Fermi level there, and exchanges atoms with O₂ molecules. Atoms keep their numbers in the clean stack. The near atoms' places count from the defect's centre, with z across the layers. Each is at its periodic image nearest that, so a bond may cross the cell's edge. An IAO charge is an atom's charge in our DFT code's intrinsic atomic orbitals. A distortion includes any shift of whole layers against each other, which so small a cell can exaggerate.", "band_edges_eV": {"HSE06": {"Al₀.₂₅Ga₀.₇₅N": {"valence": 0.0, "conduction": 3.72}, "amorphous SiO₂": {"valence": -0.86, "conduction": 6.61}}, "HISS": {"Al₀.₂₅Ga₀.₇₅N": {"valence": 0.0, "conduction": 4.6}, "amorphous SiO₂": {"valence": -1.07, "conduction": 7.47}}, "TASK": {"Al₀.₂₅Ga₀.₇₅N": {"valence": 0.0, "conduction": 3.68}, "amorphous SiO₂": {"valence": -0.69, "conduction": 7.8}}, "r²SCAN": {"Al₀.₂₅Ga₀.₇₅N": {"valence": 0.0, "conduction": 2.9}, "amorphous SiO₂": {"valence": -0.57, "conduction": 5.79}}, "G₀W₀ from HSE06, in the bulk crystal, on HSE06's scale, with no like correction to the defect's levels": {"known_error": "G₀W₀'s edges aren't shown to be better than the hybrids'. It has no vertex terms or vibrations, its gap of Si is 1.41 eV, or 26% over the 1.12 measured at room temperature, and a start from r²SCAN made seven crystals' gaps 6 to 15% narrower.", "Al₀.₂₅Ga₀.₇₅N": {"valence": -0.83, "conduction": 3.65}}}, "lowest held charges as the Fermi level rises through the gap of Al₀.₂₅Ga₀.₇₅N": {"HSE06": ["+1", "0", "−2"], "HISS": ["+1", "0", "−2"], "TASK": ["+1", "0", "−2"], "r²SCAN": ["+1", "0", "−2"]}, "charge_transition_levels": [{"charges": "+1/0", "eV": {"HSE06": 0.79, "HISS": 0.99, "TASK": 1.25, "r²SCAN": 0.39}, "against Al₀.₂₅Ga₀.₇₅N": {"in the gap": ["HSE06", "HISS", "TASK", "r²SCAN"]}, "in_HSE06": {"both_charges_can_be_the_lowest": true, "mass_weighted_distortion_angstrom_root_u": 26.3, "note": "The two charges differ in their bonds, so the distortion and any relaxation energy include that rebonding, which may have a barrier.", "from the edges of Al₀.₂₅Ga₀.₇₅N, eV": {"over_valence": 0.79, "under_conduction": 2.93}, "from the edges of amorphous SiO₂, eV": {"over_valence": 1.65, "under_conduction": 5.82}, "at the fixed atoms of charge +1": {"vertical_level_eV": 2.32, "relaxation_energy_eV": 1.53}, "eV in a cell of twice the area": 0.68}}, {"charges": "0/−1", "eV": {"HSE06": 3.6, "HISS": 4.1, "TASK": 2.81, "r²SCAN": 2.75}, "against Al₀.₂₅Ga₀.₇₅N": {"in the gap": ["HSE06", "HISS", "TASK", "r²SCAN"]}, "in_HSE06": {"both_charges_can_be_the_lowest": false, "mass_weighted_distortion_angstrom_root_u": 4.3, "note": "The two charges differ in their bonds, so the distortion and any relaxation energy include that rebonding, which may have a barrier.", "from the edges of Al₀.₂₅Ga₀.₇₅N, eV": {"over_valence": 3.6, "under_conduction": 0.12}, "from the edges of amorphous SiO₂, eV": {"over_valence": 4.47, "under_conduction": 3.01}, "at the fixed atoms of charge −1": {"vertical_level_eV": 0.78, "relaxation_energy_eV": 2.82}, "eV in a cell of twice the area": 3.64}}, {"charges": "0/−2", "eV": {"HSE06": 3.1, "HISS": 3.56, "TASK": 2.21, "r²SCAN": 2.46}, "against Al₀.₂₅Ga₀.₇₅N": {"in the gap": ["HSE06", "HISS", "TASK", "r²SCAN"]}, "in_HSE06": {"both_charges_can_be_the_lowest": true, "mass_weighted_distortion_angstrom_root_u": 22.4, "note": "The two charges differ in their bonds, so the distortion and any relaxation energy include that rebonding, which may have a barrier.", "from the edges of Al₀.₂₅Ga₀.₇₅N, eV": {"over_valence": 3.1, "under_conduction": 0.62}, "from the edges of amorphous SiO₂, eV": {"over_valence": 3.96, "under_conduction": 3.51}, "eV in a cell of twice the area": 3.17}}, {"charges": "−1/−2", "eV": {"HSE06": 2.6, "HISS": 3.03, "TASK": 1.61, "r²SCAN": 2.18}, "against Al₀.₂₅Ga₀.₇₅N": {"in the gap": ["HSE06", "HISS", "TASK", "r²SCAN"]}, "in_HSE06": {"both_charges_can_be_the_lowest": false, "mass_weighted_distortion_angstrom_root_u": 21.4, "note": "The two charges differ in their bonds, so the distortion and any relaxation energy include that rebonding, which may have a barrier.", "from the edges of Al₀.₂₅Ga₀.₇₅N, eV": {"over_valence": 2.6, "under_conduction": 1.12}, "from the edges of amorphous SiO₂, eV": {"over_valence": 3.46, "under_conduction": 4.01}, "at the fixed atoms of charge −1": {"vertical_level_eV": 4.47, "relaxation_energy_eV": 1.88}, "at the fixed atoms of charge −2": {"vertical_level_eV": 1.21, "relaxation_energy_eV": 1.39}, "eV in a cell of twice the area": 2.71}}], "U = E(q+1) + E(q−1) − 2E(q), in eV, by q": {"0": {"HSE06": 2.81, "HISS": 3.11, "TASK": 1.56, "r²SCAN": 2.36}, "−1": {"HSE06": -1.0, "HISS": -1.07, "TASK": -1.2, "r²SCAN": -0.57}}, "charge_states": [{"charge": "+1", "formation_energy_eV": {"HSE06": -0.83, "HISS": -1.3, "r²SCAN": -0.52}, "in_HSE06": {"net_spin_moment_mu_B": 1, "atoms": [{"atom": "O267", "bonds_angstrom": {"N11": 1.478, "Si206": 1.666}, "bond_angles_degrees": [118.1], "iao_charge": -0.56}, {"atom": "N12", "bonds_angstrom": {"Ga24": 1.915, "Ga17": 1.917, "Ga19": 1.917}, "bond_angles_degrees": [114.9, 116.4, 119.0], "iao_charge": -0.57, "iao_charge_in_the_clean_stack": -0.86}, {"atom": "N11", "bonds_angstrom": {"O267": 1.478, "Ga24": 1.953, "Ga27": 1.959, "Al23": 1.968}, "bond_angles_degrees": [82.0, 100.1, 111.7, 111.7, 117.4, 131.8], "iao_charge": -0.55, "iao_charge_in_the_clean_stack": -0.97}, {"atom": "Si206", "bonds_angstrom": {"O160": 1.592, "O246": 1.623, "O251": 1.649, "O267": 1.666}, "bond_angles_degrees": [100.3, 103.0, 107.5, 109.9, 115.0, 118.7], "iao_charge": 1.81, "iao_charge_in_the_clean_stack": 1.72}, {"atom": "Ga157", "bonds_angstrom": {"O158": 1.768, "O159": 1.8, "O160": 1.816, "O217": 2.176}, "bond_angles_degrees": [100.5, 104.3, 107.9, 110.8, 112.6, 119.1], "iao_charge": 1.24, "iao_charge_in_the_clean_stack": 1.11}], "new_bonds_angstrom": {"N11–O267": 1.48, "Ga157–O217": 2.18, "Si206–O267": 1.67}, "broken_bonds_angstrom": {"N11–Si206": 2.7, "N12–Ga157": 4.39}, "largest_move_of_a_host_atom_angstrom": {"within 5 Å": 1.93, "beyond": 0.37}, "hirshfeld_spins": {"N12": 0.76}, "hyperfine_couplings_MHz": [{"atom": "Ga24", "isotope": "Ga-69", "isotropic": -116.9, "principal_values": [-119.3, -117.5, -113.8]}, {"atom": "Ga19", "isotope": "Ga-69", "isotropic": -115.7, "principal_values": [-117.5, -116.2, -113.3]}, {"atom": "N12", "isotope": "N-14", "isotropic": 36.2, "principal_values": [-4.1, -4.0, 116.6]}, {"atom": "N34", "isotope": "N-14", "isotropic": 4.8, "principal_values": [2.4, 2.4, 9.7]}], "localised_orbitals": [{"eV": 2.08, "spin": "down", "filling": 0.0, "share_on_the_near_atoms": 0.75, "largest_shares": {"N12": 0.7}}], "included_correction_for_periodic_images_eV": 0.12, "near_atoms_angstrom": {"N13": [-0.43, 0.38, 0.88], "Si192": [-0.82, 0.54, -0.86], "O253": [0.33, 0.23, -1.96], "Ga29": [1.39, 0.91, 1.62], "Ga26": [-0.88, -1.4, 1.64], "O255": [-1.0, 2.12, -0.96], "O172": [-0.99, -2.14, -1.19], "O251": [-2.35, 0.07, -1.27], "O163": [1.72, -1.92, -1.26], "Si196": [0.45, -2.74, -0.76], "N10": [0.49, -2.64, 1.06], "N3": [2.73, -0.35, 1.07], "Ga27": [-1.64, 1.76, 1.74], "Ga161": [2.91, -0.62, -0.88], "H174": [1.78, 2.87, 0.22], "N8": [-2.67, -1.91, 1.09], "N11": [-3.46, 1.27, 1.21], "Si206": [-3.57, 1.16, -1.48], "O267": [-3.56, 2.02, -0.06], "Al23": [-3.87, -0.59, 1.67], "O160": [-3.35, 2.19, -2.67], "O159": [-2.07, 4.5, -1.23], "O246": [-5.01, 0.41, -1.36], "Ga157": [-2.93, 3.96, -2.71], "Ga19": [-2.53, 4.78, 1.78], "Ga24": [-4.9, 2.48, 1.73], "O217": [-1.42, 4.37, -4.22], "N12": [-4.35, 4.29, 1.43], "O158": [-4.23, 5.14, -2.92], "Ga17": [-5.68, 5.61, 1.82]}}, "change of HSE06's formation energy in a cell of twice the area, eV": 0.11, "higher_forms_without_the_electronic_search": {"r²SCAN": [{"eV_higher": 1.07, "net_spin_moment_mu_B": 1, "new_bonds_angstrom": {"N13–O267": 1.39, "Ga26–O267": 1.97, "Ga27–O267": 1.96}, "broken_bonds_angstrom": {"N13–Ga26": 2.71, "N13–Ga27": 2.89}}, {"eV_higher": 1.31, "net_spin_moment_mu_B": 1, "new_bonds_angstrom": {"N13–O267": 1.33, "Ga29–O267": 1.88}, "broken_bonds_angstrom": {"N13–Ga29": 2.94}}]}}, {"charge": "0", "formation_energy_eV": {"HSE06": -0.04, "HISS": -0.31, "r²SCAN": -0.13}, "in_HSE06": {"net_spin_moment_mu_B": 0, "atoms": [{"atom": "O267", "bonds_angstrom": {"N13": 1.44, "Si192": 1.638}, "bond_angles_degrees": [120.9], "iao_charge": -0.55}, {"atom": "N13", "bonds_angstrom": {"O267": 1.44, "Ga26": 1.957, "Ga27": 1.962, "Ga29": 1.964}, "bond_angles_degrees": [94.1, 94.7, 113.1, 113.7, 117.4, 121.6], "iao_charge": -0.49, "iao_charge_in_the_clean_stack": -0.9}, {"atom": "Si192", "bonds_angstrom": {"O253": 1.59, "O255": 1.6, "O251": 1.636, "O267": 1.638}, "bond_angles_degrees": [98.1, 100.4, 102.6, 113.5, 116.3, 124.5], "iao_charge": 1.82, "iao_charge_in_the_clean_stack": 1.72}], "new_bonds_angstrom": {"N13–O267": 1.44, "Si192–O267": 1.64}, "broken_bonds_angstrom": {"N13–Si192": 2.68}, "largest_move_of_a_host_atom_angstrom": {"within 5 Å": 0.51, "beyond": 0.26}, "included_correction_for_periodic_images_eV": 0.0, "near_atoms_angstrom": {"O267": [0.0, 0.0, 0.0], "N13": [-0.36, 0.33, 1.35], "Si192": [-0.91, 0.51, -1.27], "O253": [0.13, 0.2, -2.43], "Ga29": [1.45, 0.89, 1.85], "Ga26": [-0.91, -1.49, 1.83], "O255": [-1.07, 2.07, -0.97], "O172": [-1.07, -2.21, -1.23], "O251": [-2.47, 0.05, -1.27], "O163": [1.63, -1.91, -1.24], "Si196": [0.37, -2.73, -0.71], "N10": [0.45, -2.67, 1.12], "Ga27": [-1.72, 1.69, 1.75], "Ga161": [2.82, -0.63, -0.77], "N3": [2.72, -0.39, 1.19], "H174": [1.78, 2.73, 0.29], "N8": [-2.67, -1.95, 1.18]}}, "change of HSE06's formation energy in a cell of twice the area, eV": 0.0, "higher_forms_without_the_electronic_search": {"r²SCAN": [{"eV_higher": 0.65, "net_spin_moment_mu_B": 0, "new_bonds_angstrom": {"N11–O267": 1.5, "Ga157–O217": 2.29, "Si206–O267": 1.65}, "broken_bonds_angstrom": {"N11–Si206": 2.72, "N12–Ga157": 4.21}}, {"eV_higher": 1.12, "net_spin_moment_mu_B": 0, "new_bonds_angstrom": {"N8–O267": 1.46, "Al23–O267": 1.91, "Ga169–O267": 1.88}, "broken_bonds_angstrom": {"N8–Ga169": 2.98}}, {"eV_higher": 1.2, "net_spin_moment_mu_B": 0, "new_bonds_angstrom": {"N13–O267": 1.49, "Ga26–O267": 1.9, "Ga27–O267": 1.87}, "broken_bonds_angstrom": {"N13–Ga26": 2.56, "N13–Ga27": 2.92}}, {"eV_higher": 1.28, "net_spin_moment_mu_B": 0, "new_bonds_angstrom": {"N11–O267": 1.46, "Al23–O267": 1.9, "Ga27–O267": 1.84}, "broken_bonds_angstrom": {"N11–Ga27": 3.02}}, {"eV_higher": 1.45, "net_spin_moment_mu_B": 0, "new_bonds_angstrom": {"N11–O267": 1.47, "Al23–O267": 1.87, "Si206–O267": 1.68}, "broken_bonds_angstrom": {"N11–Si206": 2.8}}]}}, {"charge": "−1", "formation_energy_eV": {"HSE06": 3.56, "HISS": 3.79, "r²SCAN": 2.62}, "in_HSE06": {"net_spin_moment_mu_B": 1, "atoms": [{"atom": "O267", "bonds_angstrom": {"Si192": 1.585, "Ga26": 2.083}, "bond_angles_degrees": [130.1], "iao_charge": -0.81}, {"atom": "N13", "bonds_angstrom": {"Ga27": 1.857, "Ga29": 1.882, "Ga26": 1.924}, "bond_angles_degrees": [115.9, 119.3, 124.6], "iao_charge": -0.69, "iao_charge_in_the_clean_stack": -0.9}, {"atom": "Si192", "bonds_angstrom": {"O267": 1.585, "O253": 1.607, "O255": 1.621, "O251": 1.656}, "bond_angles_degrees": [99.7, 102.2, 109.0, 110.9, 113.5, 121.5], "iao_charge": 1.79, "iao_charge_in_the_clean_stack": 1.72}], "new_bonds_angstrom": {"Ga26–O267": 2.08, "Si192–O267": 1.58}, "broken_bonds_angstrom": {"N13–Si192": 3.04}, "largest_move_of_a_host_atom_angstrom": {"within 5 Å": 0.93, "beyond": 0.26}, "hirshfeld_spins": {"N13": 0.56, "O267": 0.24}, "hyperfine_couplings_MHz": [{"atom": "O267", "isotope": "O-17", "isotropic": -93.8, "principal_values": [-184.2, -49.2, -48.1]}, {"atom": "N13", "isotope": "N-14", "isotropic": 35.7, "principal_values": [2.2, 2.4, 102.6]}, {"atom": "Ga27", "isotope": "Ga-69", "isotropic": -97.3, "principal_values": [-100.9, -98.8, -92.3]}, {"atom": "Ga58", "isotope": "Ga-69", "isotropic": -74.7, "principal_values": [-79.5, -78.9, -65.6]}], "localised_orbitals": [{"eV": 1.17, "spin": "up", "filling": 1.0, "share_on_the_near_atoms": 0.81, "largest_shares": {"N13": 0.39, "O267": 0.29, "O172": 0.06, "N42": 0.06}}, {"eV": 4.27, "spin": "down", "filling": 0.0, "share_on_the_near_atoms": 0.79, "largest_shares": {"N13": 0.48, "O267": 0.21}}], "included_correction_for_periodic_images_eV": 0.11, "near_atoms_angstrom": {"O267": [-0.09, -0.46, -0.04], "Si192": [-0.84, 0.36, -1.18], "N13": [-0.4, 0.48, 1.82], "O255": [-0.93, 1.93, -0.79], "Ga26": [-0.84, -1.39, 1.66], "O253": [0.15, 0.18, -2.43], "Ga29": [1.44, 0.88, 1.83], "O251": [-2.45, 0.0, -1.29], "Si196": [0.37, -2.76, -0.73], "O163": [1.68, -2.01, -1.29], "O172": [-1.09, -2.39, -1.35], "N10": [0.47, -2.72, 1.11], "Ga161": [2.8, -0.68, -0.78], "N3": [2.71, -0.41, 1.18], "Ga27": [-1.76, 1.74, 1.83], "H174": [1.79, 2.76, 0.31], "N8": [-2.65, -1.94, 1.14]}}, "change of HSE06's formation energy in a cell of twice the area, eV": 0.04, "higher_forms_without_the_electronic_search": {"r²SCAN": [{"eV_higher": 0.37, "net_spin_moment_mu_B": 1, "new_bonds_angstrom": {"N5–Al50": 2.08, "Al23–O267": 2.01, "Ga169–O267": 1.95, "Si209–O267": 1.68}, "broken_bonds_angstrom": {"N5–Si209": 3.26, "N8–Ga169": 3.1}}]}}, {"charge": "−2", "formation_energy_eV": {"HSE06": 6.16, "HISS": 6.82, "r²SCAN": 4.8}, "in_HSE06": {"net_spin_moment_mu_B": 0, "atoms": [{"atom": "O267", "bonds_angstrom": {"Si209": 1.67, "Ga169": 1.933, "Al23": 1.995}, "bond_angles_degrees": [91.0, 125.2, 132.8], "iao_charge": -0.88}, {"atom": "N5", "bonds_angstrom": {"Al23": 1.83, "Ga21": 1.84, "Ga18": 1.854, "Al50": 2.087}, "bond_angles_degrees": [91.6, 95.0, 95.6, 111.8, 122.7, 124.0], "iao_charge": -1.01, "iao_charge_in_the_clean_stack": -0.97}, {"atom": "Si209", "bonds_angstrom": {"O162": 1.608, "O170": 1.623, "O246": 1.645, "O267": 1.67}, "bond_angles_degrees": [95.5, 98.1, 107.9, 110.6, 118.1, 123.6], "iao_charge": 1.75, "iao_charge_in_the_clean_stack": 1.7}, {"atom": "N8", "bonds_angstrom": {"Al23": 1.823, "Ga26": 1.828, "Ga20": 1.844, "Al53": 2.12}, "bond_angles_degrees": [90.5, 94.3, 95.6, 114.2, 120.3, 124.4], "iao_charge": -1.02, "iao_charge_in_the_clean_stack": -0.94}, {"atom": "Ga169", "bonds_angstrom": {"O172": 1.86, "O171": 1.869, "O170": 1.887, "O267": 1.933}, "bond_angles_degrees": [79.4, 95.0, 95.9, 116.0, 119.3, 139.4], "iao_charge": 1.2, "iao_charge_in_the_clean_stack": 1.15}], "new_bonds_angstrom": {"N5–Al50": 2.09, "N8–Al53": 2.12, "Al23–O267": 1.99, "Ga169–O267": 1.93, "Si209–O267": 1.67}, "broken_bonds_angstrom": {"N5–Si209": 3.25, "N8–Ga169": 3.33}, "largest_move_of_a_host_atom_angstrom": {"within 5 Å": 1.28, "beyond": 0.2}, "included_correction_for_periodic_images_eV": 0.2, "near_atoms_angstrom": {"N13": [-0.42, 0.39, 0.9], "Si192": [-0.83, 0.6, -0.82], "O253": [0.28, 0.26, -1.96], "Ga29": [1.38, 0.9, 1.64], "Ga26": [-0.8, -1.37, 1.76], "O255": [-1.03, 2.18, -0.96], "O251": [-2.37, 0.11, -1.15], "O172": [-1.11, -2.15, -1.08], "O163": [1.69, -1.88, -1.21], "Si196": [0.39, -2.7, -0.7], "N10": [0.5, -2.65, 1.1], "N3": [2.73, -0.38, 1.11], "Ga27": [-1.74, 1.68, 1.73], "Ga161": [3.08, -0.74, -0.8], "H174": [1.79, 2.87, 0.25], "N8": [-2.55, -1.87, 1.89], "Ga169": [-2.93, -2.35, -1.38], "Al23": [-3.96, -0.73, 1.66], "O267": [-4.19, -1.67, -0.08], "Ga21": [4.43, 0.25, 1.78], "O162": [4.7, -1.59, -1.17], "Al53": [-2.58, -1.81, 4.01], "Ga20": [-3.01, -3.65, 1.91], "O246": [-5.1, 0.43, -1.09], "O170": [-4.28, -1.69, -2.52], "Si209": [-5.23, -1.19, -1.3], "O171": [-3.58, -4.11, -1.33], "N5": [5.73, -1.05, 1.9], "Ga18": [5.34, -2.86, 1.88], "Al50": [5.8, -1.03, 3.99]}}, "change of HSE06's formation energy in a cell of twice the area, eV": 0.15, "higher_forms_without_the_electronic_search": {"HSE06": [{"eV_higher": 0.15, "net_spin_moment_mu_B": 0, "new_bonds_angstrom": {"N13–Ga58": 2.04, "Ga26–O267": 2.03, "Si192–O267": 1.58, "Si196–O267": 2.05}, "broken_bonds_angstrom": {"N13–Si192": 3.23}}], "r²SCAN": [{"eV_higher": 0.09, "net_spin_moment_mu_B": 0, "new_bonds_angstrom": {"N13–Ga58": 2.04, "Ga26–O267": 2.03, "Si192–O267": 1.58, "Si196–O267": 2.07}, "broken_bonds_angstrom": {"N13–Si192": 3.23}}]}}], "to_add_to_HSE06's_formation_energies_eV": {"with O from amorphous SiO₂ that is in equilibrium with the element Si": 4.29}, "charges_tried_and_not_held": {"HSE06": {"+2": "a hole lay in the stack's own filled states, wholly or in part"}}, "agreement_of_the_functionals": {"formation_energies_of_one_sign": "4 of 4"}, "run_times": ["r²SCAN relaxation in our DFT code (266 atoms): 43 s on 16 vCPUs (AMD EPYC).", "search of the defect's forms with the learned potential PET-MAD, 2 runs (267 atoms): 299 to 376 s each on 16 vCPUs (AMD EPYC, Intel Xeon).", "r²SCAN single point with a search for lower states in our DFT code (266 atoms): 146 s on 16 vCPUs (AMD EPYC).", "r²SCAN rough single points on the proposed forms in our DFT code, 7 runs (267 atoms): 42 to 228 s each on 16 vCPUs (AMD EPYC 9755, Intel Xeon 6975P-C, Intel Xeon Platinum 8488C).", "r²SCAN relaxation in our DFT code, 31 runs (266 to 267 atoms): 12 to 50 s each on one H100.", "relaxations with a learned potential, and not DFT, 8 runs (267 atoms): 5 to 13 s each on one shared H100.", "r²SCAN single point with a search for lower states in our DFT code, 5 runs (267 atoms): 13 to 19 s each on one H100.", "HSE06 relaxation in our DFT code, 11 runs (266 to 533 atoms): 22 to 87 s each on one H100.", "HSE06 single point with a search for lower states in our DFT code (266 atoms): 35 s on one H200.", "HSE06 single point with a search for lower states in our DFT code, 9 runs (267 atoms): 37 to 97 s each on one H100.", "HISS single point with a search for lower states in our DFT code, 5 runs (266 to 267 atoms): 53 to 73 s each on one H100.", "TASK single point with a search for lower states in our DFT code, 4 runs (267 atoms): 14 to 19 s each on one H100.", "TASK single point with a search for lower states in our DFT code (266 atoms): 122 s on 16 vCPUs (AMD EPYC).", "HSE06 relaxation in our DFT code (532 atoms): 41 s on one H200."]}